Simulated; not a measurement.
{"formula": "Co2FeSi", "space_group": "Fm-3m", "property": "relaxed structure and formation energy", "method": {"name": "r²SCAN", "program": "dft", "known_error": "On magnetic metals in our tests, it missed measured formation enthalpies by 0.08 eV per atom and volumes by 2% on average."}, "notes": ["A learned potential took the relaxation's first steps, and DFT finished it. No distortion of lower symmetry was looked for, except any that an order of spins or orbitals brings, so the crystal may be unstable against one.", "The hull is built from a list of measured and predicted phases of these elements, in the same method. Most of those were relaxed by a learned potential and then loosely by DFT, which in a few left the potential's cell as it was.", "In our tests the cohesive energies of 22 transition metals missed by 0.4 eV per atom on average, and a compound carries its elements' errors in proportion.", "The states at the Fermi level are averaged over about 0.1 eV.", "Our list of phases has no other structure of this formula, so none was compared.", "r²SCAN puts the magnetic metals Cr, Fe and Co too low in energy beside many of their compounds, so one that has been made can seem unstable, most of all where that element is among its competing phases. In our tests, the formation energies of CoSb, Co₂P, Zr₂Co, HfCo₂, FeGe, FeSi and Cr₃Si lay about 0.1 to 0.2 eV per atom above measured ones, but those of Pt's alloys with Cr or Fe (CrPt₃, FePt, FePt₃ and Fe₃Pt) lay about as far below.", "r²SCAN can give a metal moments that are too large, or that the real one lacks, and can choose the wrong order."], "structure": {"cell": {"a": 5.6}, "sites": [["Co", "8c", 0.25, 0.25, 0.25], ["Fe", "4a", 0, 0, 0], ["Si", "4b", 0.5, 0.5, 0.5]], "relaxed_in": "r²SCAN", "before_relaxation": {"source": "a calculated one from the Materials Project", "space_group": "Fm-3m", "cell": {"a": 5.599}, "sites": [["Co", "8c", 0.25, 0.25, 0.25], ["Fe", "4a", 0, 0, 0], ["Si", "4b", 0.5, 0.5, 0.5]]}}, "values": {"formation_energy_eV_per_atom": -0.416, "energy_above_hull_meV_per_atom": 0, "cohesive_energy_eV_per_atom": 5.11, "band_gap_eV": 0.0, "states_at_fermi_level_per_eV_per_atom": 0.17, "unenhanced_sommerfeld_coefficient_mJ_per_K2_per_mol_of_atoms": 0.39, "density_g_per_cm3": 7.63, "volume_Å3_per_atom": 10.98, "magnetic_order": "ferromagnetic", "kind_of_order_is_decided_in_this_method": true, "net_moment_μB_per_formula_unit": 5.98, "dimensions_of_bonding": 3, "is_polar": false, "nearest_neighbours_Å": {"Co–Fe": 2.43, "Co–Si": 2.43}, "neighbours": {"Co": "4 Fe at 2.43 Å, 4 Si at 2.43 Å and 6 Co at 2.80 Å", "Fe": "8 Co at 2.43 Å and 6 Si at 2.80 Å", "Si": "8 Co at 2.43 Å and 6 Fe at 2.80 Å"}, "shortest_distances_of_other_pairs_Å": {"Fe–Fe": 3.96, "Si–Si": 3.96}, "lowest_mixture_of_other_formulas": [{"formula": "Fe3Co4Si", "space_group": "I4/mmm", "share_of_atoms": 0.667, "formation_energy_eV_per_atom": -0.304, "structure_is_from": "Alexandria"}, {"formula": "CoSi", "space_group": "P2_13", "share_of_atoms": 0.333, "formation_energy_eV_per_atom": -0.479, "structure_is_from": "the Materials Project"}], "energy_above_that_mixture_meV_per_atom": -54}, "measured": ["The measured enthalpy of formation is −0.398 ± 0.023 eV per atom, at 298 K, by direct synthesis calorimetry, taken here to be of the form with space group Fm-3m (Yin et al., 2013).", "The measured magnetic order is ferromagnetic, at 5 K, by SQUID magnetometry, on a polycrystal (Wurmehl et al., arXiv:cond-mat/0511463, 2005).", "The measured net moment is 5.97 μB per formula unit, at 5 K, by SQUID magnetometry, on a polycrystal (Wurmehl et al., arXiv:cond-mat/0506729, 2005).", "The measured Curie temperature is 1100 K, by vibrating-sample magnetometry, on a polycrystal (Wurmehl et al., arXiv:cond-mat/0506729, 2005).", "The measured melting point is 1517 K, by differential scanning calorimetry (Wurmehl et al., arXiv:cond-mat/0511463, 2005).", "A measured enthalpy of formation is usually for about 298 K, and from the elements in their standard states. It includes zero-point motion and the heat that the compound and its elements take up from 0 K, which a calculated formation energy leaves out.", "A real order can be non-collinear, or repeat over a longer distance than any of the few arrangements that are calculated.", "A measured moment includes the orbital part, which a calculation without spin–orbit coupling leaves out.", "Measured: formation enthalpy -154 kJ/mol (powder, 298 K, high-temperature direct synthesis calorimetry).", "Measured: saturation moment per atom 1.477 μB (L2_1, 10.2 K).", "Measured: saturation moment per atom 1.492 μB (L2_1 Heusler, 5 K, SQUID magnetometry).", "Measured: saturation moment per atom 1.5 μB (Heusler L2_1, low temperature magnetometry)."], "notes_on_the_results": {"notes": ["The formation energy is relative to ferromagnetic fcc Co (lower in r²SCAN than its usual form), ferromagnetic bcc Fe and diamond Si.", "The relaxed crystal is itself among the listed phases, one from the Materials Project, and the Materials Project or the COD lists a sample in its space group."]}, "run_times": {"relaxation_and_ground_state": ["r²SCAN single point, 9 runs: from 2 s (4 atoms, 1,024 k-points, light settings) to 1.9 min (8 atoms, 512 k-points, spin-polarised, light settings) on 4 vCPUs, summing to 5.8 min.", "r²SCAN single point, 3 runs (spin-polarised): from 10 s (8 atoms, 1,323 k-points) to 57 s (16 atoms, 490 k-points) on 16 vCPUs, summing to 91 s.", "r²SCAN relaxation (4 atoms, 1,024 k-points, spin-polarised, 4 steps): 15 s on 4 vCPUs (AMD EPYC).", "r²SCAN relaxation, 4 runs (spin-polarised): from 14 s (4 atoms, 17×17×17 k-mesh, 4 steps) to 3.3 min (16 atoms, 210 k-points, 7 steps) on 16 vCPUs, summing to 4.7 min.", "r²SCAN single point with band energies, 3 runs (4 atoms, 17×17×17 k-mesh, spin-polarised): from 27 s (bands at 12 k-points) to 41 s (bands at 11 k-points) on 4 vCPUs (Intel Xeon), summing to 1.7 min.", "Together these used 2.2 vCPU-hours."]}}